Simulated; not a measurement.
{"formula": "Ti2PdPtSn2", "space_group": "Pm", "property": "refractive index and optical absorption", "method": {"name": "r²SCAN by independent particles, moved to HSE06's gap, without excitons, local fields, phonons or spin–orbit coupling", "program": "dft", "known_error": "In our tests on 54 crystals with direct gaps over 1.2 eV, it missed the refractive index measured below the gap by 3% on average, while Abbe numbers were about a quarter too high, and absorption near the edge was often only half the measured."}, "notes": ["If p, d or f levels of Pt form a band edge, spin–orbit coupling mixes them, which can brighten a weak or forbidden transition, though not one that parity forbids.", "The onsets share the error of HSE06's gap. In our tests on nine compounds of Pd, Pt or Ir without moments, none an oxide, fluoride or chloride, HSE06 missed the measured gap by 0.3 eV on average, either way.", "The remaining notes are on the crystal's structure and ground state.", "In an intermetallic compound, boride, carbide or silicide of a transition metal, the gap in r²SCAN can be too wide as well as too narrow."], "values": {"refractive_index_at_long_wavelengths": 4.37, "electronic_permittivity": 19.1, "refractive_index_at_589_nm": 6.54, "refractive_index_at_589_nm_by_polarisation": {"along b": 6.51, "at 44° from a": 6.47, "at 34° from c": 6.65}, "birefringence_at_long_wavelengths": 0.003, "birefringence_at_589_nm": 0.177, "abbe_number": null, "onset_of_direct_absorption_at_1_per_μm_eV": 1.51, "onset_above_band_gap_eV": 0.6, "onset_of_direct_absorption_at_10_per_μm_eV": 1.72, "direct_absorption_at_589_nm_per_μm": 86, "efficiency_of_an_ideal_solar_cell_0.5_μm_thick_by_direct_absorption_percent": 18.1}, "structure": {"cell": {"a": 7.569, "b": 4.37, "c": 14.491, "beta": 100.01}, "sites": [["Ti", "1a", 0, 0, 0], ["Ti", "1a", 0.2484, 0, 0.75], ["Ti", "1a", 0.4976, 0, 0.4989], ["Ti", "1a", 0.7495, 0, 0.2496], ["Ti", "1b", 0.0032, 0.5, 0.5011], ["Ti", "1b", 0.2516, 0.5, 0.2509], ["Ti", "1b", 0.501, 0.5, 1.0001], ["Ti", "1b", 0.7529, 0.5, 0.7509], ["Pd", "1a", 0.0631, 0, 0.1878], ["Pd", "1a", 0.5629, 0, 0.6876], ["Pd", "1a", 0.8129, 0, 0.4376], ["Pd", "1b", 0.5629, 0.5, 0.1877], ["Pt", "1a", 0.3131, 0, 0.9378], ["Pt", "1b", 0.063, 0.5, 0.6878], ["Pt", "1b", 0.3127, 0.5, 0.4375], ["Pt", "1b", 0.8132, 0.5, 0.9379], ["Sn", "1a", 0.1218, 0, 0.374], ["Sn", "1a", 0.3757, 0, 0.1266], ["Sn", "1a", 0.6248, 0, 0.8738], ["Sn", "1a", 0.8719, 0, 0.6238], ["Sn", "1b", 0.1261, 0.5, 0.8756], ["Sn", "1b", 0.3791, 0.5, 0.6262], ["Sn", "1b", 0.6285, 0.5, 0.3749], ["Sn", "1b", 0.8763, 0.5, 0.1268]], "relaxed_in": "r²SCAN", "starting_structure": "a calculated one from the Open Quantum Materials Database"}, "ground_state": {"method": "r²SCAN", "program": "dft", "energy_above_hull_meV_per_atom": 1, "magnetic_order": "none"}, "notes_on_the_results": {"notes": ["Every transition is moved up by 0.22 eV, which makes the least direct gap 0.98 eV, as in HSE06. The band gap in HSE06 is 0.92 eV, and without phonons nothing is absorbed between the two.", "The transition across r²SCAN's least direct gap, at Γ, is weak: its Kane energy 2|p|²/m is 0.01 eV, as a mean over polarisations. That is summed over the 3 transitions within about 0.03 eV of the lowest. The first transition at that point whose mean Kane energy is 1 eV or more lies 0.84 eV higher.", "Direct absorption that is under 1 per μm, but can still matter in a thick piece, begins at the least direct gap of 0.98 eV.", "The polarisations' onsets lie close together: their spread, from where one reaches 1 per μm to where all do, is 0.02 eV.", "Up to 8 eV, the mean ε₂, smoothed by 0.1 eV, has peaks of 46 at 2.1 eV, 18 at 4.1 eV, 12 at 6.1 eV and 6.1 at 7.5 eV.", "Light of 589 nm lies above the direct gap, so the index there is the real part of a complex one, which we haven't tested and which can change fast with the wavelength. The mean index doesn't rise from 656 nm to 486, where it is 6.93 and 3.07, so it has no Abbe number.", "Sunlight (AM1.5G) offers 52.1 mA/cm² above the band gap of 0.92 eV, of which a film 500 nm thick on a mirror, with no reflection at its front, absorbs 31.8 by direct transitions. With only the radiative loss of a perfect absorber with that gap, a film's efficiency would be 18.1%."]}, "run_times": {"this_property": ["HSE06 single point with band energies (24 atoms, 36 k-points, bands at 4 k-points): 78 s on 32 vCPUs (AMD EPYC).", "r²SCAN single point with independent-particle optics (24 atoms, 64 k-points, 347 bands, k·p interpolation between the k-points): 2.0 min on 16 vCPUs (Intel Xeon).", "r²SCAN single point with independent-particle optics (24 atoms, 64 k-points, 1 k-point for the optics, 114 empty bands): 58 s on 16 vCPUs (AMD EPYC).", "Together these used 89 vCPU-minutes."]}}